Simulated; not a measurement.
{"formula": "InB3O6", "space_group": "C2", "property": "spin–orbit splittings at the band edges", "method": {"name": "r²SCAN with spin–orbit coupling", "program": "dft", "known_error": "In our tests on 11 semiconductors with no atom heavier than tellurium, r²SCAN's split-off energies were typically 5% under the measured ones (in Carrier and Wei, arXiv:cond-mat/0403409), while its gaps are usually too narrow, and its spin splittings have had only one test against measurement (Sakano et al., arXiv:1205.3005)."}, "notes": ["The bands, and so the gap, were made self-consistent with spin–orbit coupling, with no atom moved.", "Coordinates of k are in the reciprocal axes of the conventional cell.", "The remaining notes are on the crystal's structure and ground state.", "The gap in r²SCAN is typically 20 to 30% too narrow, by our tests."], "structure": {"cell": {"a": 6.169, "b": 5.973, "c": 6.522, "beta": 93.1}, "sites": [["In", "2a", 0, 0, 0], ["B", "2b", 0, 0.9042, 0.5], ["B", "4c", 0.2184, 0.2054, 0.7054], ["O", "4c", 0.0514, 0.0472, 0.6829], ["O", "4c", 0.1851, 0.7701, 0.4622], ["O", "4c", 0.2475, 0.7648, 0.0918]], "relaxed_in": "r²SCAN", "starting_structure": "a calculated one, made by putting other elements into a structure from the Materials Project or the Crystallography Open Database and relaxing it with the learned potential PET-OMat"}, "values": {"r²SCAN_gap_without_the_coupling_eV": 4.13, "r²SCAN_gap_with_the_coupling_eV": 4.14, "valence_top_at": "zone-boundary point k = (1, 0, 0)", "conduction_bottom_at": "Γ", "valence_spin_splitting_meV": 0, "valence_spin_splitting_coefficient_α_eV_Å": "under 0.05", "conduction_spin_splitting_meV": 0, "conduction_spin_splitting_coefficient_α_eV_Å": "under 0.05"}, "ground_state": {"method": "r²SCAN", "program": "dft", "energy_above_hull_meV_per_atom": 43, "magnetic_order": "none"}, "notes_on_the_results": {"notes": ["Without the coupling, neither edge is a threefold level that lies clear of the other bands, so no split-off energy is given.", "Spins at the valence edge: the band's two branches lie within 1 meV of each other. Near the zone-boundary point k = (1, 0, 0) they have no splitting that is linear in k, or one with a coefficient under 0.05 eV Å. The fit gives about 0.010, which is too small to be resolved here.", "Spins at the conduction edge: the band's two branches lie within 1 meV of each other. Near Γ they have no splitting that is linear in k, or one with a coefficient under 0.05 eV Å. The fit gives about 0.020, which is too small to be resolved here."]}, "run_times": {"this_property": ["r²SCAN+SOC single point with band energies (10 atoms, 72 k-points, with a search for the band edges over many further k-points): 17 s on 16 vCPUs (AMD EPYC)."]}}